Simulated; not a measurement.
{"fragment": "Al(acac)I", "formula": "AlC5H7O2I", "abbreviations": {"acac": "acetylacetonate, C5H7O2"}, "face": "RhAl(110)", "about": "Part of a network of reactions for the thermal atomic layer deposition of RhAl on itself. The slab was cut from the crystal at rev-vdW-DF2's lattice (a = 2.990 Å), and is 6.4 Å thick, with its lowest 50% of atoms held and Al and Rh outermost. In rev-vdW-DF2 it had the lowest surface energy of 8 endings of 5 low-index faces that aren't polar, each in its smallest cell, at chemical potentials midway between those of the film's equilibria with its two neighbouring solids. In rev-vdW-DF2's tests of this slab with Cl, CO and an adatom, a finer k-mesh than the energies' moved an energy of adsorption by up to 0.04 eV (2.3%), a wider cell (where the site was the same) by 0.009 eV (0.5%), and more held layers by 0.06 eV (3.7%), where the percentages are of those energies' mean size.", "method": "Plane-wave PAW DFT. rev-vdW-DF2 made the structures and vibrations, from starts that learned potentials proposed, and r²SCAN+rVV10, optB88-vdW and RPBE are single points on those structures. optB88-vdW is close kin to rev-vdW-DF2, so their agreement shows little, and RPBE has no dispersion, so it binds large fragments too weakly. A star marks what is adsorbed. Each fragment is alone in its cell on a clean face, where a film that grows is crowded and rough. Energies are electronic, with no zero-point energy unless they say so. The slab is Al32Rh32, with its lowest 32 atoms held, in a cell of 1.01 nm² by 25 Å, with a dipole correction. Its k-mesh is 2×2 shifted for structures and 3×3 for energies, which are extrapolated from a Gaussian smearing of 0.2 eV. Each energy had a search for lower electronic states. rev-vdW-DF2's also tested for a magnet, and the other methods have spin only where it found one. Free molecules and solids were relaxed in rev-vdW-DF2 too, in cells and meshes of their own, and each method has one cutoff for them and the slab. Atoms count as bonded within 1.22 times the sum of their covalent radii plus 0.1 Å, and hollows of different stacking aren't told apart. Wavenumbers are with the slab held still, so by the reduced mass the stretch of a bond to one of its atoms is too low, by up to about half where that atom is much the lighter.", "search": "The learned potential PET-MAD relaxed 112 starts, which were made by docking it at random sites. It then tried 96 changes to the lowest. Another learned potential relaxed 144 more starts. DFT relaxed 6 of the proposed structures.", "known_errors": ["Against 9 binding energies of H, O and small molecules on Ru, Rh and Ir, derived from measurements, the mean absolute error was 0.33 eV (29% of the mean size) in rev-vdW-DF2, 0.49 (43%) in r²SCAN+rVV10, 0.33 (29%) in optB88-vdW and 0.29 (25%) in RPBE. In rev-vdW-DF2, all of them were too strong. RPBE's error is mostly that of NH₃ and two alkanes, which it binds too weakly or not at all. In rev-vdW-DF2, 7 differences between them of over 0.2 eV (0.61 on average) were 25% off, and 100% had the right sign. So rev-vdW-DF2 missed our pass mark (0.2 eV and 25%, with differences under 50% off and 85% right in sign). Trends between faces are barely tested. No measured case had a halogen, a precursor or a large ligand, or was on Mo or a compound.", "In all 26 whole reactions that were checked against tabulated enthalpies (of metal halides, carbonyls and RuO₄), all four methods put the way from the gaseous precursor to the film too far uphill, by a mean 1.6 to 1.9 eV a molecule (47% to 57% of the mean size). Their spread doesn't show this error, and how it's shared among the steps is unknown.", "A random 75 early fragments were searched again, about three times as hard and from another seed. In rev-vdW-DF2 that found a state over 0.1 eV lower (3% of a mean formation energy) in 6 of them, by at most 0.8 eV. The larger ones among them had had about 50 to 65 starts on PET-MAD, where later ones have 112."], "first_starts_that_became_something_else_on_PET-MAD": {"Al(acac)* + I*": 42, "Al(cyclo[C(CH3)(O)C(CH3)(O)CH])I*": 1, "Al(CH3C(O)CC(CH3)O)I* + H*": 1}, "formation_energy_eV": {"reaction": "Al(solid) + 5 CH4(g) + 2 H2O(g) + HI(g) → Al(acac)I* + 9 H2(g)", "rev-vdW-DF2": 0.3, "r²SCAN+rVV10": 0.62, "optB88-vdW": -0.09, "RPBE": 2.56, "range": "2.65 eV, 297% of their mean size (0.71 eV without RPBE)", "signs": "differ"}, "in_rev-vdW-DF2": {"bonded": "Al to 1 Rh; I to 1 Rh", "bonds_to_the_slab_Å": {"Al1–Rh(s)": [2.37], "I16–Rh(s)": [2.85]}, "own_bonds_Å": {"C2–C6": 1.49, "Al1–O7": 1.83, "C6–O7": 1.3, "C6–C8": 1.4, "C8–C10": 1.4, "C10–C11": 1.49, "Al1–O15": 1.83, "C10–O15": 1.3, "Al1–I16": 2.7}, "bader_charge_e": 0.68, "bader_charges_e": {"Al1": 2.19, "C2": 0.01, "C6": 0.71, "O7": -1.31, "C8": -0.05, "C10": 0.71, "C11": 0.01, "O15": -1.31, "I16": -0.55}, "work_function_eV": {"clean": 5.05, "with_it": 3.99}, "d_band_centre_of_the_bonded_atoms_when_clean_eV": -1.61, "largest_move_of_a_slab_atom_Å": 0.12, "wavenumbers_cm-1": "18 27 33 44 56 79 94 116 120 122 162 164 166 263 287 369 378 406 525 529 609 633 690 789 932 934 998 1006 1009 1014 1172 1281 1335 1343 1355 1405 1409 1423 1425 1505 1519 2893 2899 2992 2992 3055 3056 3119", "poses_and_their_eV_above_it_on_the_structures_mesh": [["Al to 1 Rh; I to 1 Rh", 0.0], ["Al to 2 Al and 1 Rh; I to 1 Rh", 0.06], ["Al to 1 Al and 1 Rh; I to 1 Rh", 0.06], ["Al to 1 Al and 1 Rh; C to 1 Rh; O to 1 Al; C to 1 Al; I to 1 Rh", 0.12]], "structure_Å": "Al1 0.00 0.00 2.20; C2 3.58 0.74 3.99; H3 3.71 -0.17 4.60; H4 4.13 0.56 3.04; H5 4.00 1.61 4.49; C6 2.13 0.91 3.66; O7 1.54 -0.15 3.19; C8 1.49 2.14 3.83; H9 2.07 2.98 4.20; C10 0.10 2.32 3.65; C11 -0.56 3.62 3.97; H12 0.10 4.32 4.49; H13 -0.90 4.08 3.02; H14 -1.47 3.43 4.56; O15 -0.68 1.39 3.18; I16 -1.52 -2.16 2.76; Rh(s) 0.04 0.04 -0.17; Rh(s) -1.69 -2.40 -0.07"}, "doubts": ["Some of these results are doubtful; see the notes after them."], "notes_on_the_results": {"doubts": ["It has a pose 0.22 eV lower in rev-vdW-DF2 that counts as broken, though its Al–I distance is only 3.52 Å, so its energy depends on where a bond is taken to end.", "In DFT 1 of its 6 starts didn't stay whole, and the lowest of those became Al(acac)* + I*, so this minimum may be a high and short-lived one, whose energy is no guide to how strongly the face binds it."]}, "run_times": ["a search for a fragment's poses with the learned potential PET-MAD (80 atoms): 825 s on 16 vCPUs (AMD EPYC).", "relaxations with a learned potential, and not DFT (80 atoms): 30 s on one shared H100.", "rev-vdW-DF2 relaxation of a slab, 7 runs (64 to 80 atoms): 21 to 285 s each on 16 vCPUs (AMD EPYC, Intel Xeon).", "rev-vdW-DF2 single point on a slab, with a search for lower electronic states, 4 runs (64 to 80 atoms): 12 to 278 s each on 16 vCPUs (AMD EPYC, Intel Xeon).", "r²SCAN+rVV10 single point on a slab, with a search for lower electronic states, 2 runs (64 to 80 atoms): 72 to 110 s each on 16 vCPUs (AMD EPYC).", "optB88-vdW single point on a slab, with a search for lower electronic states, 2 runs (64 to 80 atoms): 21 to 37 s each on 16 vCPUs (AMD EPYC).", "RPBE single point on a slab, with a search for lower electronic states, 2 runs (64 to 80 atoms): 18 to 78 s each on 16 vCPUs (AMD EPYC, Intel Xeon).", "rev-vdW-DF2 force constants of an adsorbate by finite differences in the DFT code, 3 runs (80 atoms): 330 to 1,529 s each on 16 vCPUs (AMD EPYC, Intel Xeon)."]}